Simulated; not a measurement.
{"formula": "In7GeIrO8", "space_group": "F-43m", "property": "core-level shift in X-ray photoemission", "of": {"line": "O 1s", "reference": "IrO₂, in space group 136"}, "method": {"name": "r²SCAN without spin–orbit coupling, with a core electron taken out of one atom in a supercell of 68 atoms, and the valence electrons relaxed (ΔSCF). Our own script subtracts the reference crystal's result", "program": "VASP 6.6.1, with our DFT code and pydefect 0.10.1 for a charged supercell's images", "known_error": "In our tests on 16 lines of oxides with a gap, 11 shifts were 0.4 to 1.5 eV above the measured ones, by 1.1 on average, and the others, which were Ti's and those of the narrow-gap Bi₂O₂Se, were up to 0.8 below them."}, "notes": ["The hole leaves the supercell charged. The screening part includes a correction of +0.29 eV for its periodic images, with the electrons' permittivity of 6.9 that our DFT code gives in r²SCAN.", "Counted from the valence band's top, as the known error's measurements of such crystals are too, a shift tells as much of that top as of the atom's charge. Counted from the Fermi level, as most spectra are, the line would lie higher by up to that top's real distance from the conduction band. The top is r²SCAN's, whose error differs between kinds of state, so a small shift between two crystals with unlike tops may be the functional's.", "The sites of O are numbered as the structure lists them, and a value without a site is the mean over its atoms.", "A positive shift is a higher binding energy than the reference's. The initial-state part is from the level's depth in the ground state, and the screening part is positive where the hole is screened less well than in the reference. Satellites, vibrations and surfaces are left out.", "The level's depth is from the crystal's own cell, and the screening part from two runs of the supercell with the same settings, with the hole and without. There the hole's atom is a species of its own, and the others may have softer PAW files.", "The reference was calculated at its measured structure.", "The remaining notes are on the crystal's structure and ground state.", "The gap of an oxide of Zn, Cd, In or tetravalent Sn in r²SCAN is often half the real one."], "structure": {"cell": {"a": 10.162}, "sites": [["In", "4a", 0, 0, 0], ["In", "24g", 0.5007, 0.25, 0.25], ["Ge", "4b", 0.5, 0.5, 0.5], ["Ir", "4c", 0.25, 0.25, 0.25], ["O", "16e", 0.6011, 0.6011, 0.6011], ["O", "16e", 0.8796, 0.8796, 0.8796]], "relaxed_in": "r²SCAN", "starting_structure": "a calculated one from the Materials Project"}, "values": {"binding_energy_from_the_valence_band_top_eV": 529.35, "binding_energy_shift_eV": -0.65, "initial_state_part_eV": -1.66, "screening_part_eV": 1.01, "binding_energy_from_the_valence_band_top_by_site_eV": {"O1": 529.41, "O2": 529.3}, "binding_energy_shift_by_site_eV": {"O1": -0.59, "O2": -0.7}, "initial_state_part_by_site_eV": {"O1": -1.76, "O2": -1.56}, "screening_part_by_site_eV": {"O1": 1.17, "O2": 0.86}, "counted_from": "the valence band's top", "reference_counted_from": "the Fermi level"}, "ground_state": {"method": "r²SCAN", "program": "our DFT code", "energy_above_hull_meV_per_atom": 0, "magnetic_order": "none"}, "run_times": {"this_property": ["Our DFT code, r²SCAN DFPT permittivity and Born charges with their ground state (17 atoms, 5×5×5 k-mesh, 5×5×5 k-mesh for the density and further k-points of its own for the field's response): 56 s on 16 vCPUs (AMD EPYC).", "pydefect, image-charge correction: 2 s on 4 vCPUs (Intel Xeon).", "Its runs, timed or not, include those on its reference."]}}